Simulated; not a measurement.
{"material": "amorphous Zn₅₅In₁₆Sn₁₅Si₁₄ oxide", "nominal_atomic_percent": {"In": 6.75, "O": 57.81, "Si": 5.91, "Sn": 6.33, "Zn": 23.21}, "how_its_cells_were_made": "The learned potential PET-MAD-S 1.6 cooled 6 melts of about 99 atoms (starting temperature 2400 to 3000 K) at 54 to 66 K/ps, with its pressure corrected to DFT's, to 45% of their starting temperature, and then to 300 K in a few ps. VASP, in r²SCAN+rVV10 without spin, then relaxed each glass's atoms and volume at 0 K. Springs kept the hot anions from pairing. So fast a quench leaves more disorder than a real glass has, and the composition may really crystallise or unmix.", "cell": "Number 3 of 6. One cell's values scatter about the glass's.", "atoms_in_the_cell": {"In": 6, "O": 58, "Si": 6, "Sn": 7, "Zn": 23}, "structure": {"method": "A learned potential's quench, last relaxed in r²SCAN+rVV10 by our DFT code.", "cubic_cell_side_angstrom": 10.778, "positions_angstrom": {"In": [[8.18, 6.2, 0.08], [4.2, 8.88, 3.87], [10.6, 8.12, 8.76], [5.8, 3.25, 0.37], [6.63, 5.95, 4.22], [6.38, 0.95, 2.45]], "O": [[4.9, 1.61, 3.94], [10.15, 3.41, 9.14], [9.69, 2.4, 5.86], [10.39, 4.78, 6.42], [5.59, 2.89, 9.14], [7.04, 6.5, 6.14], [10.48, 7.4, 4.11], [9.85, 1.06, 0.31], [9.51, 9.57, 9.7], [6.18, 3.25, 2.47], [6.08, 10.47, 9.78], [2.93, 10.2, 5.03], [6.48, 6.41, 2.27], [7.66, 6.08, 8.67], [5.3, 1.72, 6.82], [0.47, 0.79, 8.11], [3.04, 0.1, 7.89], [10.14, 6.3, 9.8], [3.95, 8.78, 10.69], [7.51, 4.29, 10.43], [2.21, 5.31, 5.36], [4.78, 5.05, 7.52], [1.37, 8.91, 10.01], [8.46, 4.49, 4.5], [5.67, 9.69, 5.45], [2.5, 3.54, 8.26], [4.53, 1.48, 1.04], [5.17, 4.37, 4.62], [9.66, 1.84, 3.26], [4.7, 7.16, 4.88], [7.42, 0.33, 4.1], [8.51, 9.81, 5.9], [4.19, 7.81, 8.19], [8.16, 1.4, 8.92], [3.49, 3.46, 2.77], [1.62, 1.24, 2.76], [2.01, 4.0, 0.69], [2.64, 8.96, 2.5], [0.25, 0.11, 4.93], [3.11, 6.13, 1.97], [9.67, 4.26, 1.13], [8.94, 7.37, 1.82], [4.54, 4.88, 10.75], [6.87, 8.46, 7.8], [10.62, 9.42, 2.45], [0.77, 8.87, 6.96], [0.55, 4.1, 3.65], [8.05, 3.88, 7.17], [7.42, 8.38, 3.98], [2.03, 1.06, 10.6], [1.85, 2.09, 5.83], [2.45, 6.27, 10.3], [5.45, 9.67, 2.31], [6.99, 7.92, 0.01], [7.35, 1.72, 0.67], [9.34, 7.35, 7.19], [0.66, 7.01, 1.57], [7.94, 10.14, 1.53]], "Si": [[9.02, 3.93, 5.93], [10.34, 7.82, 2.5], [7.22, 9.7, 4.91], [3.14, 5.22, 0.62], [4.94, 3.18, 3.54], [7.73, 7.15, 7.43]], "Sn": [[0.64, 2.15, 4.27], [7.05, 8.32, 1.98], [8.03, 10.69, 10.34], [2.64, 2.14, 1.35], [8.93, 2.83, 10.61], [2.33, 7.96, 0.82], [1.54, 10.72, 6.55]], "Zn": [[4.28, 3.08, 7.65], [2.42, 4.99, 3.42], [9.38, 3.82, 2.93], [6.56, 4.42, 8.31], [4.44, 0.63, 5.6], [5.29, 8.03, 6.59], [4.65, 10.43, 0.46], [5.73, 8.45, 9.43], [1.46, 10.13, 3.46], [9.72, 1.92, 7.88], [4.07, 5.56, 5.82], [9.07, 0.76, 5.02], [3.84, 5.99, 8.86], [3.04, 9.24, 8.88], [0.37, 5.27, 0.34], [9.65, 0.28, 2.1], [0.39, 10.76, 10.05], [6.21, 1.19, 8.38], [0.33, 5.79, 4.89], [9.54, 5.08, 8.33], [10.02, 8.56, 5.72], [2.14, 1.77, 8.82], [1.59, 3.9, 6.66]]}}, "density": {"method": "The volume that VASP's r²SCAN+rVV10 gave after the learned potential's quench.", "known_error": "It was 4% from the measured density (root mean square) in 45 oxide glasses and dense films.", "g_per_cm3": 5.46}, "thermal_conductivity": {"method": "Calculated by the harmonic theory of Allen and Feldman, in r²SCAN+rVV10 without spin, by our plane-wave PAW DFT code. That relaxed the cell's atoms again at its volume, to 0.003 eV/Å, and found its force constants by perturbation theory, at 500 eV and Γ. They were interpolated to 4×4×4 wavevectors, with the long-ranged forces of the Born charges. A mode's diffusivity sums its couplings to the others by the heat flux, and we gave that sum's delta function a Gaussian's standard deviation of 1.1 meV, which is four spacings of the lower half of the modes. The modes have Bose–Einstein statistics, and the structure is frozen at every temperature. Anharmonicity, the long free paths of sound waves, any electrons' heat and a film's interfaces are left out.", "known_error": "It usually reads low, and it failed its check on films. For about 55 bulk oxide glasses at room temperature, it gave a median 0.8 of the measured value, and 0.65 to 1.1 for eight in ten. About a quarter of those were measured as diffusivities, which we multiplied by our own heat capacities. For 19 oxide and nitride films the median was 0.8 too, but that range was 0.5 to 1.6, and it predicted the changes between one laboratory's films no better than assuming none. In–Zn and In–Ga–Zn oxides read 0.45 to 0.75, and no oxide of Hf or Zr could be checked. Other temperatures are nearly unchecked, and the cold values can be much lower still, as Si₃N₄'s was at 100 K.", "at_300_k_w_per_m_k": 0.699, "along_x_y_and_z_at_300_k_w_per_m_k": [0.661, 0.703, 0.732], "by_temperature_w_per_m_k": {"100 K": 0.408, "150 K": 0.528, "200 K": 0.608, "250 K": 0.662, "300 K": 0.699, "400 K": 0.743, "500 K": 0.767, "600 K": 0.782}}, "dielectric_response": {"method": "Perturbation theory in r²SCAN+rVV10 by our DFT code, on a shifted 2×2×2 mesh, with the ions' part from the harmonic modes at Γ. One soft mode can dominate that part in a cell.", "known_error": "These weren't themselves checked against measurements. In 356 oxide cells both constants were a median 2% above those of a method in VASP, whose static constant erred by about 25% against measured oxides. That one was 1.6 to 1.8 times too high for five of nine films with much La or Zr, and only 0.4 to 0.6 of the four highest measured constants, those of Nb₂O₅, SrTa₂O₆, LaLuO₃ and a bismuth borate.", "electronic_dielectric_constant": 3.79, "static_dielectric_constant": 12.3, "mean_born_charges_e": {"In": 3.31, "O": -1.97, "Si": 3.16, "Sn": 3.84, "Zn": 2.12}}, "run_times": ["r²SCAN+rVV10 relaxation, perturbation theory with a field and Allen–Feldman sums in our DFT code (100 atoms): 587 s on 16 vCPUs (AMD EPYC)."]}